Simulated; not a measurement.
{"formula": "ZnPt3O6", "space_group": "Cmmm", "property": "point defect", "of": {"defect": "Cl on O's site", "site": ["O", "4j", 0, 0.1493, 0.5]}, "method": {"name": "r²SCAN supercell at one k-point, searched from several starting structures in PBEsol, corrected for its size, and set against HSE06's band edges", "program": "VASP 6.6.1, with our DFT code for the band edges and the permittivity, and pydefect 0.10.1 for the correction", "known_error": "Twenty donors' levels were 0.15 eV from measured ones on average, but the seven deeper than 0.1 eV were 0.4 off and the worst 1.4; formation energies were 0.5 eV off for Schottky and Frenkel pairs, nearly all in halides, and a like calculation of neutral oxygen vacancies was 0.8 eV off."}, "notes": ["Charges from +1 to −1 were calculated, in a supercell of 80 atoms whose images lie 9.5 Å apart. There, at one mean-value k-point, away from Γ, VASP relaxed twelve defect structures with PBEsol, and then, with r²SCAN, the best at each charge that the defect held. A relaxation stops, often at its first step in the second functional, once it is predicted to gain under 4 meV more in the first or 8 meV in the second, and that gain is counted. One that runs out of steps may have up to 50 meV left. The size correction (after Kumagai and Oba) uses a static permittivity of 13.4 to 19.5 by axis. Of two sites it is on the one that is lowest at a charge of +1, by 0.71 eV in PBEsol. Its other charges were started only there, and on another site its levels may differ.", "The remaining notes are on the crystal's structure and ground state.", "The gap of an oxide of Zn, Cd, In or tetravalent Sn in r²SCAN is often half the real one."], "caution": "Some of these results are doubtful; see the notes after them.", "values": {"host_band_gap_eV": 1.23, "stable_charges": [1, 0], "further_charges_may_be_stable": true, "transition_levels": [{"charges": "+1/0", "above_valence_band_eV": 1.14, "below_conduction_band_eV": 0.08, "kind": "probably a shallow donor"}], "formation_energy_with_fermi_level_at_valence_band_top_eV": {"+1": 2.34, "0": 3.48}, "formation_energy_with_fermi_level_in_mid_gap_eV": 2.95, "growth_for_these_energies": {"chemical_potentials_from_elements_at_0_K_eV": {"Cl": -1.2, "O": -1.05}, "in_equilibrium_with": ["Cl₂ gas at 1000 K and 1 bar", "elemental Pt", "solid ZnO from the Materials Project"]}, "unpaired_electrons": {"+1": 0, "0": 1}}, "structure": {"cell": {"a": 7.112, "b": 9.937, "c": 3.173}, "sites": [["Zn", "2a", 0, 0, 0], ["Pt", "2b", 0.5, 0, 0], ["Pt", "4f", 0.25, 0.25, 0.5], ["O", "4j", 0, 0.1493, 0.5], ["O", "8p", 0.211, 0.3722, 0]], "relaxed_in": "r²SCAN", "starting_structure": "a calculated one from the Materials Project"}, "ground_state": {"method": "r²SCAN", "program": "our DFT code", "energy_above_hull_meV_per_atom": 0, "magnetic_order": "none"}, "notes_on_the_results": {"notes": ["Aligned by the mean electrostatic potential, HSE06's valence-band top lies 0.41 eV below r²SCAN's, and its conduction-band bottom 0.31 eV above r²SCAN's, whose gap is 0.50 eV with the supercell's settings. These values leave out spin–orbit coupling, which narrows the ground state's gap by 0.07 eV. Unless it is said below, a deep level stays put while those edges move, so its depth changes by that edge's shift.", "At a charge of 0 the electron has a wide orbital made of the band's own states, so that electron's energy is counted from the conduction-band bottom, and moves with it from r²SCAN to HSE06.", "At a charge of +1, it has 2 Pt at 2.23 Å, 2 Zn at 2.42 Å and 4 O at 2.68 Å, where O had 2 Pt at 2.04 Å, 2 Zn at 2.17 Å and 4 O at 2.61 Å. At a charge of 0, with one unpaired electron and 40% of the atoms' spin on five Pt, it has 2 Pt at 2.23 Å, 2 Zn at 2.42 Å and 4 O at 2.69 Å, where O had 2 Pt at 2.04 Å, 2 Zn at 2.17 Å and 4 O at 2.61 Å.", "By these energies the crystal can't form from O₂ at 1000 K and 1 bar (−1.10 eV for O), so the growth that needs the least of that gas is taken, whether or not it is the best.", "This method has missed carriers that trap themselves on low-spin Co in its oxides, so it may miss one on Pt here, and a level near a band edge may in truth be deeper. At a charge of −1 the extra electrons spread widely from each of the search's usual starting structures that settled in PBEsol, whose conduction band lies too low. So four distorted starting structures were relaxed again at a k-point where that band lies 0.11 eV higher. None gave a settled structure with those electrons localised in the gap. A DX centre isn't ruled out.", "With the Fermi level at the valence-band top, the formation energy is 4.77 eV at a charge of −1. By these runs that charge is never stable, and in a larger cell the defect may not keep it.", "The level (+1/0) is probably shallow, since nearly all of its depth is the correction for the cell's size. Only the nearest neighbours are listed, so longer bonds may be left out."]}, "run_times": {"this_property": ["Our DFT code, r²SCAN single point (10 atoms, 105 k-points): 8 s on 4 vCPUs (AMD EPYC).", "Our DFT code, HSE06 single point with band energies (10 atoms, 150 k-points, bands at 4 k-points): 80 s on 16 vCPUs (AMD EPYC).", "Our DFT code, r²SCAN single point with band energies (10 atoms, 150 k-points, bands at 4 k-points): 10 s on 4 vCPUs (AMD EPYC).", "Our DFT code, r²SCAN DFPT Γ-point phonons, permittivity and Born charges with their ground state (10 atoms, 336 k-points, 1,344-point k-mesh for the density and further k-points of its own for the field's response): 2.2 min on 16 vCPUs (AMD EPYC).", "pydefect, finite-size charge corrections, 12 runs: 2 s each on 4 vCPUs (AMD EPYC), summing to 24 s.", "Its runs, timed or not, include those on the perfect crystal, and any on an element, but not those behind its hull of competing phases."]}}